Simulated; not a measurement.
{"formula": "CsKAgBr3", "space_group": "P2_1/m", "property": "electric field gradients and quadrupole couplings", "method": {"name": "r²SCAN+rVV10", "program": "dft", "known_error": "In our tests on 74 crystals, 83 quadrupole couplings of various elements lay typically 10% from the measured ones, and within 25% four times in five, though small ones can be far off."}, "notes": ["The gradients are for atoms at rest. Vzz is the tensor's principal value of largest size. A coupling is the size of eQVzz/h, for the isotope's tabulated quadrupole moment Q (Stone, IAEA, INDC(NDS)-0833, 2021). A site's number counts its element's sites in the structure's order.", "The remaining notes are on the crystal's structure and ground state.", "r²SCAN+rVV10 puts Cu's and Ag's filled d levels too high, so such a compound's gap is typically 1 to 2 eV too narrow, and can close."], "caution": "Some of these results are doubtful; see the notes after them.", "structure": {"cell": {"a": 9.838, "b": 4.574, "c": 10.168, "beta": 105.54}, "sites": [["Cs", "2e", 0.2034, 0.25, 0.2364], ["K", "2e", 0.6647, 0.25, 0.1398], ["Ag", "2e", 0.0817, 0.25, 0.5935], ["Br", "2e", 0.0967, 0.25, 0.8588], ["Br", "2e", 0.5439, 0.25, 0.8144], ["Br", "2e", 0.7945, 0.25, 0.4732]], "relaxed_in": "r²SCAN+rVV10", "starting_structure": "a calculated one from the Alexandria database"}, "values": {"sites": {"Cs": {"Vzz_1e21_V_per_m2": -3.62, "asymmetry": 0.89, "isotope": "133Cs", "quadrupole_coupling_size_MHz": 0.3, "highest_NQR_line_MHz": 0.059}, "K": {"Vzz_1e21_V_per_m2": 0.34, "asymmetry": 0.31, "isotope": "39K", "quadrupole_coupling_size_MHz": 0.493, "highest_NQR_line_MHz": 0.25}, "Ag": {"Vzz_1e21_V_per_m2": -2.33, "asymmetry": 0.05}, "Br1": {"Vzz_1e21_V_per_m2": 15.6, "asymmetry": 0.04, "Vzz_axis": "along c (towards a neighbouring Ag)", "isotope": "79Br", "quadrupole_coupling_size_MHz": 117, "highest_NQR_line_MHz": 58.4}, "Br2": {"Vzz_1e21_V_per_m2": 1.33, "asymmetry": 0.33, "Vzz_axis": "at 46° to its shortest bond (to K)", "isotope": "79Br", "quadrupole_coupling_size_MHz": 9.93, "highest_NQR_line_MHz": 5.05}, "Br3": {"Vzz_1e21_V_per_m2": -14.7, "asymmetry": 0.04, "Vzz_axis": "at 69° to its shortest bond (to Ag)", "isotope": "79Br", "quadrupole_coupling_size_MHz": 110, "highest_NQR_line_MHz": 55.0}}}, "ground_state": {"method": "r²SCAN+rVV10", "program": "dft", "energy_above_hull_meV_per_atom": 39, "magnetic_order": "none"}, "notes_on_the_results": {"notes": ["By Löwdin's projections, Br1's p orbital along the axis of Vzz holds 1.79 electrons, and the two across it 1.89 each on average; Br2's p orbital along the axis of Vzz holds 1.87 electrons, and the two across it 1.90 each on average; Br3's p orbital along the axis of Vzz holds 1.89 electrons, and the two across it 1.81 each on average. These counts move charge from anions to cations, so they compare only between sites with like neighbours, and to about 0.03 electron. In our tests an imbalance of under 0.2 electron followed the gradient poorly.", "Where the asymmetry is near 1, Vzz's sign and axis say little."]}, "run_times": {"this_property": ["r²SCAN+rVV10 single point with electric field gradients (12 atoms, 80 k-points): 15 s on 16 vCPUs (Intel Xeon).", "r²SCAN+rVV10 single point (12 atoms, 80 k-points): 7 s on 16 vCPUs (AMD EPYC).", "Together these used 5.9 vCPU-minutes."]}}